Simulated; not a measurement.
{"formula": "RhCu8Zn6", "space_group": "R-3", "property": "orbital make-up of the electronic states", "method": {"name": "r²SCAN, with Löwdin's projections of the states", "program": "our DFT code", "known_error": "In our tests on 61 crystals, our DFT code and VASP agreed within 0.05 eV on a centre and 1 point on a share nine times in ten, but another choice of orbitals often changes a share by 10 to 60% of itself, and typically moves a centre by 0.1 eV, or by 0.3 for an early metal's d and 0.7 for a metal's p."}, "notes": ["Our DFT code projects the states on free atoms' orbitals, made orthogonal by Löwdin's method, and our own script averages over energy, so counts and shares are approximate.", "A shell's centre is the mean energy of the middle 80% of its filled states, over all its element's atoms, and its marks are the means around their 10% and 90% points. Its count includes its share of the bonds, so a formally empty shell has one too.", "In our tests against measurement (in arXiv:1505.05245 and arXiv:2007.11150), r²SCAN put the d states of Zn and Cd 1.6 to 3.2 eV too high.", "Energies are from the Fermi level, and states are counted down to −12 eV, or −17 for Zn 3d. A shell may have gaps between its marks, so its centre is a mean and needn't be a level. Weight in a distant band can pull a mark far out, and the centre too.", "Densities of states are of both spins, and are converged to about 5%, except beside narrow peaks and in dips. Those at the Fermi level are averaged over about 0.1 eV, so beside a steep edge they take in its tail."], "caution": "Some of these results are doubtful; see the notes after them.", "values": {"filled_shells": {"Rh 4d": {"electrons_per_atom": 8.8, "centre_eV": -2.46, "lower_mark_eV": -5.1, "upper_mark_eV": -0.9}, "Cu 3d": {"electrons_per_atom": 9.8, "centre_eV": -3.01, "lower_mark_eV": -4.3, "upper_mark_eV": -2.0}, "Zn 3d": {"electrons_per_atom": 10.0, "centre_eV": -7.48, "lower_mark_eV": -7.9, "upper_mark_eV": -6.9}}, "states_at_the_fermi_level_per_eV_per_atom": 0.36, "mean_states_per_eV_per_atom_in_ranges_from_the_fermi_level": {"−1.5 to 0 eV": 0.39, "−0.3 to 0 eV": 0.38, "0 to 0.3 eV": 0.31, "0 to 1.5 eV": 0.23}, "shares_at_the_fermi_level_percent": {"Cu 3d": 15, "Rh 4d": 12, "Zn 3d": 1, "the rest": 72}, "states_at_the_fermi_level_per_eV_per_atom_of_its_element": {"Rh 4d": 0.62, "Cu 3d": 0.1, "Zn 3d": 0.01}}, "structure": {"cell": {"a": 6.45, "c": 16.117}, "sites": [["Rh", "3a", 0, 0, 0], ["Cu", "6c", 0, 0, 0.1591], ["Cu", "18f", 0.0422, 0.2543, 0.5599], ["Zn", "18f", 0.0423, 0.2591, 0.721]], "relaxed_in": "r²SCAN", "starting_structure": "a calculated one from the Alexandria database"}, "ground_state": {"method": "r²SCAN", "program": "our DFT code", "energy_above_hull_meV_per_atom": 106, "magnetic_order": "none"}, "notes_on_the_results": {"notes": ["Within 1.5 eV of the Fermi level the density of states, per eV and atom and averaged over about 0.1 eV, is highest (0.86) at the lower end of that range. Within 1.5 eV of the Fermi level it is lowest (0.19) at +1.20 eV.", "The rest of the states lies in shells that aren't named, such as most elements' outer s, or in no orbital, as between the atoms. At the Fermi level it is so large that the named shells are a poor description. Most metals' empty p shells aren't projected on, so their neighbours' counts and shares take in part of that weight."]}, "run_times": {"this_property": ["Our DFT code, r²SCAN single point with density of states (15 atoms, 7×7×7 k-mesh, 13×13×13 k-mesh for the density of states): 92 s on 16 vCPUs (Intel Xeon)."]}}